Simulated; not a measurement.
{"formula": "GdAg2In", "space_group": "Fm-3m", "property": "relaxed structure and formation energy", "method": {"name": "r²SCAN", "program": "dft", "known_error": "On alloys and other crystals with few anions or none in our tests, it missed measured formation enthalpies by 0.05 eV per atom and volumes by 1.5% on average. Its competing phases and elements may have used one too. Put on one zero, their energies agreed within 0.13 meV per atom in nine of ten, but about one magnetic run in fifty ended in another state."}, "notes": ["A learned potential took the relaxation's first steps, and DFT finished it. No distortion of lower symmetry was looked for, except any that an order of spins or orbitals brings, so the crystal may be unstable against one.", "The hull is built from a list of measured and predicted phases of these elements, in the same method. Most of those were relaxed by a learned potential and then loosely by DFT, which in a few left the potential's cell as it was.", "In our tests the cohesive energies of 22 transition metals missed by 0.4 eV per atom on average, and a compound carries its elements' errors in proportion.", "The states at the Fermi level are averaged over about 0.1 eV.", "The formation energy is relative to ferromagnetic hcp Gd, fcc Ag and tetragonal In.", "Our list of phases has no other structure of this formula, so none was compared.", "r²SCAN can choose the wrong magnetic order in a metal."], "values": {"formation_energy_eV_per_atom": -0.376, "energy_above_hull_meV_per_atom": 0, "cohesive_energy_eV_per_atom": 3.42, "band_gap_eV": 0.0, "states_at_fermi_level_per_eV_per_atom": 0.33, "unenhanced_sommerfeld_coefficient_mJ_per_K2_per_mol_of_atoms": 0.78, "density_g_per_cm3": 9.47, "volume_Å3_per_atom": 21.38, "magnetic_order": "antiferromagnetic", "kind_of_order_is_decided_in_this_method": true, "net_moment_μB_per_formula_unit": 0.0, "dimensions_of_bonding": 3, "is_polar": false, "nearest_neighbours_Å": {"Ag–In": 3.03, "Gd–Ag": 3.03}, "neighbours": {"Gd": "8 Ag at 3.03 Å and 6 In at 3.50 Å", "Ag": "4 Gd at 3.03 Å, 4 In at 3.03 Å and 6 Ag at 3.50 Å", "In": "8 Ag at 3.03 Å and 6 Gd at 3.50 Å"}, "lowest_mixture_of_other_formulas": [{"formula": "GdAgIn", "space_group": "Imm2", "share_of_atoms": 0.5, "formation_energy_eV_per_atom": -0.476, "structure_is_by_analogy": true}, {"formula": "GdAg4In", "space_group": "F-43m", "share_of_atoms": 0.5, "formation_energy_eV_per_atom": -0.243, "structure_is_by_analogy": true}], "energy_above_that_mixture_meV_per_atom": -17}, "measured": ["Measured at an unlisted temperature: a = 6.965 Å (Galera et al., Journal of the Less Common Metals, 1984; COD 1509805). The relaxed volume is 1.2% larger.", "Measured: volume 21.12 Å³/atom (diffraction)."], "structure": {"cell": {"a": 6.994}, "sites": [["Gd", "4a", 0, 0, 0], ["Ag", "8c", 0.25, 0.25, 0.25], ["In", "4b", 0.5, 0.5, 0.5]], "relaxed_in": "r²SCAN", "before_relaxation": {"source": "a measured one from the Crystallography Open Database", "space_group": "Fm-3m", "cell": {"a": 6.965}, "sites": [["Gd", "4a", 0, 0, 0], ["Ag", "8c", 0.25, 0.25, 0.25], ["In", "4b", 0.5, 0.5, 0.5]]}}, "notes_on_the_results": {"notes": ["The relaxed crystal is itself among the listed phases, and the Materials Project or the COD lists a sample in its space group."]}, "run_times": {"relaxation_and_ground_state": ["r²SCAN single point, 7 runs (spin-polarised): from 5 s (4 atoms, 5×5×5 k-mesh) to 27 s (16 atoms, 128 k-points, light settings) on 4 vCPUs (AMD EPYC), summing to 90 s.", "r²SCAN single point (8 atoms, 1,372 k-points, spin-polarised): 17 s on 16 vCPUs (AMD EPYC).", "r²SCAN relaxation (4 atoms, 432 k-points, spin-polarised, 4 steps): 10 s on 4 vCPUs (AMD EPYC).", "r²SCAN relaxation (4 atoms, 14×14×14 k-mesh, spin-polarised, 4 steps): 11 s on 16 vCPUs (AMD EPYC).", "r²SCAN single point with band energies (8 atoms, 1,372 k-points, bands at 150 k-points, spin-polarised): 15 s on 16 vCPUs (AMD EPYC).", "Together these used 18 vCPU-minutes."]}}